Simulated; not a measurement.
{"step": "Rh(acac)(cod)* + H* → Rh(cod)* + Hacac*", "abbreviations": {"Hacac": "acetylacetone (enol), C5H8O2", "acac": "acetylacetonate, C5H7O2", "cod": "1,5-cyclooctadiene, C8H12"}, "face": "Rh(100)", "about": "Part of a network of reactions for the thermal atomic layer deposition of Rh on itself. The slab was cut from the crystal at rev-vdW-DF2's lattice (a = 3.811 Å), and is 7.6 Å thick, with its lowest 60% of atoms held. In rev-vdW-DF2 its surface energy is 14% above that of the lowest face that was tried, (111). In rev-vdW-DF2's tests of this slab with Cl, CO and an adatom, a finer k-mesh than the energies' moved an energy of adsorption by up to 0.01 eV (0.6%), a wider cell (where the site was the same) by 0.007 eV (0.4%), and more held layers by 0.02 eV (1.1%), where the percentages are of those energies' mean size.", "method": "Plane-wave PAW DFT in our DFT code. rev-vdW-DF2 made the structures and vibrations, from starts that learned potentials proposed, and r²SCAN+rVV10, optB88-vdW and RPBE are single points on those structures. optB88-vdW is close kin to rev-vdW-DF2, so their agreement shows little, and RPBE has no dispersion, so it binds large fragments too weakly. A star marks what is adsorbed. Each fragment is alone in its cell on a clean face, where a film that grows is crowded and rough. Energies are electronic, with no zero-point energy unless they say so. The slab is Rh125, with its lowest 75 atoms held, in a cell of 1.82 nm² by 27.5 Å, with a dipole correction. Its k-mesh is 2×2 shifted for structures and 3×3 shifted for energies, which are extrapolated from a Gaussian smearing of 0.2 eV. Each energy had a search for lower electronic states. rev-vdW-DF2's also tested for a magnet, and the other methods have spin only where it found one. Wavenumbers are with the slab held still, so by the reduced mass the stretch of a bond to one of its atoms is too low, by up to about half where that atom is much the lighter. Reactants and products are each at their lowest found, and apart, from runs that aren't among those timed here. For a metal complex that any cycle doses, a whole silane, H2, O2, O3 and N2O, that is only among the forms in which it lands from the gas. Atoms count as bonded within 1.22 times the sum of their covalent radii plus 0.1 Å, and hollows of different stacking aren't told apart.", "search": "The learned potential PET-MAD began 32 scans, and refined the lowest. Another learned potential climbed from 32 copies of the lowest tops. DFT tried 1 of the lowest paths, and a lower one may exist. Moves between sites and conformers are taken to be faster than the step. One calculator jumped between all these structures, which is the likely cause of any warning on its trajectory's energy.", "known_errors": ["Against 15 barriers of small molecules on Ru, Rh, Ir and NiAl, derived from measurements (three are those of functionals that match molecular beams, one of them RPBE), the mean absolute error was 0.41 eV (46% of the mean size) in rev-vdW-DF2, 0.50 (55%) in r²SCAN+rVV10, 0.35 (39%) in optB88-vdW and 0.16 (18%) in RPBE. On average rev-vdW-DF2 put the 7 from the gas 0.56 eV (77%) too low, the 5 splittings on the surface 0.29 eV (31%) too low and the 3 recombinations 0.28 eV (22%) too high. In rev-vdW-DF2, 29 differences between them of over 0.2 eV (0.87 on average) were 58% off, and 86% had the right sign. So rev-vdW-DF2 missed our pass mark (0.2 eV and 25%, with differences under 50% off and 85% right in sign). RPBE met it. Trends between faces are barely tested. No measured case had a halogen, a precursor or a large ligand, or was on Mo or a silicide.", "In all 26 whole reactions that were checked against tabulated enthalpies (of metal halides, carbonyls and RuO₄), all four methods put the way from the gaseous precursor to the film too far uphill, by a mean 1.6 to 1.9 eV a molecule (47% to 57% of the mean size). Their spread doesn't show this error, and how it's shared among the steps is unknown.", "A random 162 steps were searched again on PET-MAD alone, about three times as hard and from another seed. In rev-vdW-DF2 its top was over 0.1 eV lower (about 14% of a typical barrier) in 24, and that much higher in 11. Only 10 of the lower ones were converged saddles that lead to the products, and those were at most 0.5 eV lower.", "As a test of the program alone, VASP made r²SCAN+rVV10 single points on the same structures for 1099 steps of smaller fragments without spin. Its barriers differed from our DFT code's by a mean 0.004 eV (0.6% of their mean size), and by at most 0.03."], "outcome": "The top is a saddle that was converged on DFT's forces, with a negative curvature along its mode. DFT relaxations from its two sides gave the structures before and after it. Those could stop at 0.05 eV/Å, so either may be a shelf and no true minimum. It's the highest point of a path of several stages, not all of which DFT followed. The Rh–O distance is already 2.51 Å in the minimum before this saddle, which is past what counts as a bond. DFT also followed that first stretch, and its top lies 0.84 eV lower in rev-vdW-DF2, though that is no converged saddle.", "top_above_the_reactants_eV": {"rev-vdW-DF2": 0.88, "r²SCAN+rVV10": 1.02, "optB88-vdW": 0.9, "RPBE": 0.9, "range": "0.14 eV, 15% of their mean size (0.14 eV without RPBE)"}, "reaction_energy_eV": {"rev-vdW-DF2": -0.32, "r²SCAN+rVV10": -0.14, "optB88-vdW": -0.33, "RPBE": -0.85, "range": "0.71 eV, 173% of their mean size (0.19 eV without RPBE)", "signs": "agree"}, "rates": {"about": "By transition-state theory, at kT/h over the highest in free energy of the top and the two sides, with no tunnelling, diffusion or count of equivalent paths. Where two fragments meet, a constant is per site, and is to be multiplied by both coverages. The adsorbate's atoms vibrate harmonically on a rigid slab, with imaginary modes and those under 50 cm⁻¹ raised to that, which understates the entropy of what is loosely bound.", "°C": [200, 300, 400], "forward": {"rev-vdW-DF2_zero_point_change_to_the_top_eV": -0.06, "rev-vdW-DF2_prefactor_over_the_top_at_300_°C_per_s": "9.9e+12", "log10_rate_constant_per_s": {"rev-vdW-DF2": [4.2, 5.8, 6.9], "r²SCAN+rVV10": [2.7, 4.6, 5.9], "optB88-vdW": [4.0, 5.6, 6.8], "RPBE": [4.0, 5.7, 6.8], "range": [1.5, 1.2, 1.0], "range_without_RPBE": [1.5, 1.2, 1.0]}}, "backward": {"rev-vdW-DF2_zero_point_change_to_the_top_eV": -0.22, "rev-vdW-DF2_prefactor_over_the_top_at_300_°C_per_s": "4.2e+12", "log10_rate_constant_per_s": {"rev-vdW-DF2": [2.1, 4.0, 5.4], "r²SCAN+rVV10": [2.5, 4.4, 5.7], "optB88-vdW": [1.7, 3.7, 5.1], "RPBE": [-3.7, -0.8, 1.3], "range": [6.2, 5.2, 4.4], "range_without_RPBE": [0.8, 0.7, 0.6]}}}, "in_rev-vdW-DF2": {"apart": {"Rh(acac)(cod)*": "Rh to 4 Rh; C to 1 Rh (×3); O to 1 Rh (×2); C to 2 Rh; H to 1 Rh", "H*": "H to 2 Rh", "Rh(cod)*": "Rh to 4 Rh", "Hacac*": "C to 1 Rh (×2); O to 1 Rh (×2); C to 2 Rh"}, "along_the_path": {"before": {"eV_against_the_top_on_the_structures_mesh": -0.84, "parting_Rh1–O7_Å": 2.51, "forming_O15–H36_Å": 3.18, "bonded": "Rh to 4 Rh; C to 1 Rh (×2); O to 1 Rh (×2); C to 2 Rh; H to 2 Rh"}, "top": {"eV_against_the_top_on_the_structures_mesh": 0.0, "parting_Rh1–O7_Å": 2.34, "forming_O15–H36_Å": 1.34, "bonded": "Rh to 4 Rh; C to 1 Rh (×2); O to 1 Rh (×2); C to 2 Rh; H to 1 Rh"}, "after": {"eV_against_the_top_on_the_structures_mesh": -0.44, "parting_Rh1–O7_Å": 2.36, "forming_O15–H36_Å": 0.99, "bonded": "Rh to 4 Rh; C to 1 Rh (×2); O to 1 Rh; C to 2 Rh"}}, "at_the_top": {"bonds_to_the_slab_Å": {"Rh1–Rh(s)": [2.67, 2.69, 2.71, 2.73], "C6–Rh(s)": [2.16], "O7–Rh(s)": [2.06], "C8–Rh(s)": [2.31, 2.5], "C10–Rh(s)": [2.11], "O15–Rh(s)": [2.23], "H36–Rh(s)": [1.83]}, "own_bonds_Å": {"C2–C6": 1.52, "Rh1–O7": 2.34, "C6–O7": 1.35, "C6–C8": 1.46, "C8–C10": 1.46, "C10–C11": 1.51, "C10–O15": 1.37, "Rh1–C16": 2.17, "Rh1–C18": 2.15, "C16–C18": 1.42, "C18–C20": 1.51, "C20–C23": 1.54, "Rh1–C26": 2.19, "C23–C26": 1.51, "Rh1–C28": 2.23, "C26–C28": 1.4, "C28–C30": 1.51, "C16–C33": 1.52, "C30–C33": 1.54}, "bader_charge_e": -0.25, "bader_charges_e": {"Rh1": 0.38, "C2": 0.02, "C6": 0.54, "O7": -1.02, "C8": -0.11, "C10": 0.5, "C11": 0.02, "O15": -0.98, "C16": -0.11, "C18": -0.07, "C20": 0.06, "C23": 0.05, "C26": -0.08, "C28": -0.08, "C30": 0.04, "C33": 0.05}, "work_function_eV": {"clean": 5.37, "with_it": 4.28}, "d_band_centre_of_the_bonded_atoms_when_clean_eV": -1.69, "largest_move_of_a_slab_atom_Å": 0.13, "wavenumbers_cm-1": "1203i 45 63 70 82 93 103 117 133 146 164 175 178 194 211 231 234 241 248 273 286 292 313 325 344 365 399 404 449 456 481 502 529 560 607 648 678 766 774 788 806 809 826 840 848 851 854 869 870 935 945 956 967 980 989 991 994 998 1051 1075 1082 1137 1150 1152 1158 1190 1209 1213 1216 1254 1272 1282 1302 1315 1324 1337 1341 1352 1383 1384 1394 1406 1410 1412 1416 1422 1439 1455 1463 2684 2750 2862 2888 2890 2897 2906 2928 2929 2943 2946 2956 2960 2991 3015 3016 3045 3047 3048", "structure_Å": "Rh1 0.00 0.00 1.96; C2 -3.99 -2.16 2.97; H3 -5.09 -2.18 2.91; H4 -3.70 -1.98 4.02; H5 -3.60 -3.14 2.67; C6 -3.39 -1.07 2.10; O7 -2.04 -1.14 2.05; C8 -4.11 0.20 2.05; H9 -5.14 0.11 2.40; C10 -3.63 1.58 2.09; C11 -4.43 2.59 2.88; H12 -4.11 2.57 3.93; H13 -4.25 3.61 2.49; H14 -5.51 2.38 2.82; O15 -2.29 1.85 2.08; C16 1.52 1.36 2.71; H17 1.77 2.19 2.01; C18 0.29 1.58 3.39; H19 -0.29 2.45 3.05; C20 -0.08 1.09 4.77; H21 -1.18 1.13 4.84; H22 0.31 1.79 5.54; C23 0.41 -0.34 5.03; H24 -0.19 -0.79 5.84; H25 1.45 -0.33 5.39; C26 0.29 -1.19 3.78; H27 -0.56 -1.87 3.73; C28 1.37 -1.47 2.93; H29 1.35 -2.41 2.37; C30 2.74 -0.87 3.12; H31 3.36 -1.13 2.24; H32 3.24 -1.35 3.98; C33 2.74 0.67 3.28; H34 3.63 1.07 2.76; H35 2.85 0.95 4.34; H36 -2.06 2.98 1.41; Rh(s) 1.32 -1.38 0.01; Rh(s) 1.34 1.35 0.06; Rh(s) -1.39 -1.40 0.11; Rh(s) -1.37 1.35 0.11; Rh(s) -4.11 -1.35 0.08; Rh(s) -4.17 1.38 0.07; Rh(s) -1.44 4.02 0.03"}}, "notes": ["Whatever has over nine atoms other than H is in a wider cell than the rest. Each energy is taken against its own cell's clean slab."], "run_times": ["a search for a fragment's poses with the learned potential PET-MAD (160 atoms): 2,847 s on 16 vCPUs (AMD EPYC).", "a search for a step's saddles with the learned potential PET-MAD (161 atoms): 4,369 s on 16 vCPUs (AMD EPYC).", "rev-vdW-DF2 search for a saddle and its ends in our DFT code, with the learned potential PET-MAD choosing the steps, 2 runs (161 atoms): 2,381 to 4,737 s each on 16 vCPUs (Intel Xeon).", "rev-vdW-DF2 relaxation of a slab in our DFT code (125 atoms): 209 s on 16 vCPUs (Intel Xeon).", "a run of our DFT code that needed more memory, 2 runs (125 to 161 atoms): 278 to 1,071 s each on 16 vCPUs (Intel Xeon).", "rev-vdW-DF2 single point on a slab in our DFT code, with a search for lower electronic states, 2 runs (125 to 161 atoms): 593 to 957 s each on 32 vCPUs (AMD EPYC, Intel Xeon).", "r²SCAN+rVV10 single point on a slab in our DFT code, with a search for lower electronic states, 2 runs (125 to 161 atoms): 551 to 1,118 s each on 16 vCPUs (AMD EPYC, Intel Xeon).", "optB88-vdW single point on a slab in our DFT code, with a search for lower electronic states, 2 runs (125 to 161 atoms): 224 to 352 s each on 16 vCPUs (AMD EPYC, Intel Xeon).", "RPBE single point on a slab in our DFT code, with a search for lower electronic states, 2 runs (125 to 161 atoms): 101 to 493 s each on 16 vCPUs (AMD EPYC, Intel Xeon).", "rev-vdW-DF2 single point on a slab in our DFT code, with a search for lower electronic states (125 atoms): 273 s on 16 vCPUs (Intel Xeon).", "searches for saddles and their ends with a learned potential, and not DFT (161 atoms): 11 s on one shared H100.", "rev-vdW-DF2 force constants of an adsorbate by finite differences in our DFT code, 6 runs (161 atoms): 2,015 to 2,472 s each on 16 vCPUs (AMD EPYC, Intel Xeon)."]}